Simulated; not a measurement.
{"formula": "YMg14Bi", "space_group": "Amm2", "property": "plasma frequency and Fermi velocity", "method": {"name": "r²SCAN", "program": "The DFT code and BoltzTraP2 26.3.1", "known_error": "In our tests on 28 metals, its plasma frequencies missed the measured ones by 13% in the median and were mostly too high, most of all in the magnets Fe and FeSn, at 1.7 and 2.6 times the measured."}, "notes": ["BoltzTraP2 interpolated the bands from 1745 irreducible k-points. The sums over the Fermi surface are at 300 K, without spin–orbit coupling. The plasma frequency is Drude's, unscreened. All electrons are taken to have one mean free path λ, which isn't calculated. Correlations that make electrons heavier are left out."], "caution": "The crystal's structure or ground state is in some doubt; see the notes after the results.", "structure": {"cell": {"a": 10.533, "b": 6.338, "c": 11.341}, "sites": [["Y", "2a", 0, 0, 0], ["Mg", "2b", 0.5, 0, 0.0028], ["Mg", "2b", 0.5, 0, 0.5044], ["Mg", "4c", 0.2494, 0, 0.6677], ["Mg", "4c", 0.2559, 0, 0.1661], ["Mg", "4d", 0, 0.246, 0.2502], ["Mg", "4e", 0.5, 0.2486, 0.7513], ["Mg", "8f", 0.2617, 0.248, 0.914], ["Bi", "2a", 0, 0, 0.4954]], "relaxed_in": "r²SCAN", "starting_structure": "a calculated one from the Alexandria database"}, "values": {"plasma_frequency_eV": 3.91, "rms_fermi_velocity_1e5_m_per_s": 5.95, "resistivity_times_mean_free_path_1e-16_ohm_m2": 20.9, "lowest_plasma_frequency_eV": 3.04, "highest_plasma_frequency_eV": 4.35, "resistivity_times_mean_free_path_along_best_axis_1e-16_ohm_m2": 17.2, "resistivity_times_mean_free_path_along_worst_axis_1e-16_ohm_m2": 30.6}, "ground_state": {"method": "r²SCAN", "program": "dft", "energy_above_hull_meV_per_atom": 89, "magnetic_order": "none"}, "notes_on_the_results": {"notes": ["The plasma frequency is 4.35 eV along b, 4.20 along c and 3.04 along a, with a root mean square of 3.91. On their own k-mesh, these sums have 0.39 states per eV and atom at the Fermi level.", "The resistivity times λ is 17.2 × 10⁻¹⁶ Ω m² along b, 18.8 along c and 30.6 along a, with a harmonic mean of 20.9.", "The remaining notes are on the crystal's structure and ground state.", "Learned potentials relaxed some other structures of this formula and put them higher, and DFT didn't calculate them, so one may still be lower."]}, "run_times": {"this_property": ["r²SCAN single point with band energies, 9 runs (16 atoms, 120 k-points): from 11 s (bands at 52 k-points) to 2.1 min (bands at 1,745 k-points) on 16 vCPUs (AMD EPYC), summing to 7.0 min.", "BoltzTraP2, band interpolation and Boltzmann transport, 5 runs (16 atoms, 9 bands): from 5 s (52 irreducible k-points) to 23 s (1,745 irreducible k-points) on 4 vCPUs (Intel Xeon), summing to 51 s.", "Together these used 1.9 vCPU-hours."]}}